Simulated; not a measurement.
{"formula": "Cs3(BH4)(B12H12)", "space_group": "P23", "property": "phonon spectrum", "method": {"name": "harmonic phonons by finite displacements in r²SCAN", "program": "Our DFT code for the forces and phonopy 4.13 for the interpolation, with our own scripts for the force constants and sums", "known_error": "In our tests of r²SCAN, 11 of 136 crystals with a measured structure had an imaginary mode, and in 7 crystals whose lowest mode was at 20i to 73i cm⁻¹, VASP's lay within 9 cm⁻¹ of it."}, "notes": ["The force constants are from frozen waves at 5 distinct wavevectors, on a superlattice that is at least 22 Å across.", "The LO–TO splitting is from Born charges and ε∞ found by perturbation theory in our DFT code with r²SCAN.", "The zone's boundary is listed only where a wave doubles the cell.", "The dispersion's lines are in the reciprocal axes of the conventional cell, and run from Γ up to the wave that doubles the primitive cell. A point with * is interpolated, which is least sure for the lowest branches, and can make a real mode imaginary. At ζ = 0 the longitudinal modes have their shift for that direction. Only the lowest and the highest modes are listed, and … stands for the rest.", "A negative frequency is an imaginary one.", "The remaining notes are on the crystal's structure and ground state.", "The gap in r²SCAN is typically 20 to 30% too narrow, by our tests."], "caution": "Some of these results are doubtful; see the notes after them.", "structure": {"cell": {"a": 7.804}, "sites": [["Cs", "3c", 0, 0.5, 0.5], ["B", "1b", 0.5, 0.5, 0.5], ["B", "12j", 0, 0.1132, 0.184], ["H", "4e", 0.4089, 0.4089, 0.4089], ["H", "12j", 0, 0.1893, 0.3166]], "relaxed_in": "r²SCAN", "starting_structure": "a calculated one from the Materials Cloud three-dimensional crystals database, as copied in the data set Massive Atomic Diversity"}, "values": {"has_imaginary_modes": true, "most_imaginary_frequency_cm-1": -79, "most_imaginary_at": "X", "highest_frequency_cm-1": 2646, "optical_frequencies_at_gamma_cm-1": [-61, -61, -61, 21, 21, 21, 34, 34, 34, 89, 89, 89, 100, 100, 100, 219, 219, 219, 539, 539, 549, 549, 549, 585, 585, 585, 603, 603, 670, 670, 670, 693, 708, 708, 708, 734, 750, 750, 750, 752, 752, 752, 776, 778, 778, 791, 791, 791, 858, 873, 873, 873, 916, 916, 919, 919, 919, 935, 935, 935, 935, 935, 935, 938, 960, 960, 962, 962, 962, 1067, 1067, 1067, 1087, 1087, 1087, 1216, 1216, 2302, 2311, 2311, 2311, 2594, 2594, 2594, 2597, 2597, 2597, 2608, 2608, 2608, 2608, 2608, 2646], "frequencies_at_zone_boundary_cm-1": {"X": [-79, -68, -62, 20, 21, 24, 30, 33, 33, 56, 66, 66, 80, 82, 90, 99, 100, 133, 219, 219, 219, 539, 539, 548, 549, 549, 585, 585, 586, 602, 603, 670, 670, 671, 692, 707, 708, 708, 734, 750, 750, 750, 752, 752, 754, 776, 777, 778, 791, 791, 791, 858, 873, 873, 873, 916, 916, 919, 919, 919, 934, 935, 935, 935, 936, 936, 937, 960, 960, 962, 962, 962, 1066, 1067, 1069, 1087, 1087, 1090, 1216, 1216, 2302, 2311, 2311, 2319, 2593, 2595, 2595, 2598, 2599, 2599, 2603, 2607, 2608, 2609, 2627, 2646], "M": [-78, -68, -50, 8, 20, 25, 33, 43, 53, 57, 65, 70, 77, 81, 82, 98, 122, 122, 219, 220, 220, 539, 539, 548, 548, 549, 585, 586, 586, 602, 602, 670, 671, 671, 691, 707, 707, 708, 734, 750, 750, 750, 752, 753, 754, 775, 776, 778, 791, 791, 791, 858, 873, 873, 873, 916, 916, 919, 919, 919, 934, 935, 935, 935, 936, 936, 937, 959, 960, 962, 962, 962, 1066, 1067, 1067, 1087, 1089, 1089, 1216, 1216, 2302, 2311, 2316, 2316, 2593, 2593, 2595, 2596, 2599, 2600, 2600, 2609, 2610, 2617, 2619, 2646], "R": [-45, -45, -45, 10, 10, 10, 11, 11, 48, 56, 56, 56, 84, 84, 84, 119, 119, 119, 221, 221, 221, 539, 539, 548, 548, 548, 586, 586, 586, 602, 602, 671, 671, 671, 691, 707, 707, 707, 734, 750, 750, 750, 753, 753, 753, 776, 776, 776, 791, 791, 791, 858, 873, 873, 873, 916, 916, 919, 919, 919, 935, 935, 935, 936, 936, 936, 937, 959, 959, 962, 962, 962, 1067, 1067, 1067, 1089, 1089, 1089, 1216, 1216, 2302, 2315, 2315, 2315, 2592, 2592, 2592, 2597, 2597, 2609, 2609, 2609, 2611, 2611, 2611, 2646]}, "dispersion_cm-1": {"(ζ, 0, 0)": {"ζ = 0": [-61, -61, -61, 0, 0, 0, 21, 21, 29, 34, 34, 37, 89, 89, 90, 100, 100, 131, 219, 219, 219, 539, 539, 549, 549, 549, 585, 585, 585, 603, 603, "…", 2597, 2597, 2597, 2608, 2608, 2608, 2608, 2625, 2646], "ζ = 1/4*": [-72, -66, -62, 16, 19, 23, 26, 31, 33, 47, 47, 48, 86, 89, 90, "…", 2608, 2608, 2609, 2626, 2646], "ζ = 1/2": [-79, -68, -62, 20, 21, 24, 30, 33, 33, 56, 66, 66, 80, 82, 90, "…", 2607, 2608, 2609, 2627, 2646]}, "(ζ, ζ, 0)": {"ζ = 0": [-61, -61, -61, 0, 0, 0, 21, 21, 29, 34, 34, 37, 89, 89, 90, 100, 100, 131, 219, 219, 219, 539, 539, 549, 549, 549, 585, 585, 585, 603, 603, "…", 2597, 2597, 2597, 2608, 2608, 2608, 2608, 2625, 2646], "ζ = 1/4*": [-72, -66, -66, 18, 22, 26, 33, 35, 44, 46, 49, 61, 83, 87, 87, "…", 2606, 2609, 2615, 2624, 2646], "ζ = 1/2": [-78, -68, -50, 8, 20, 25, 33, 43, 53, 57, 65, 70, 77, 81, 82, "…", 2609, 2610, 2617, 2619, 2646]}, "(ζ, ζ, ζ)": {"ζ = 0": [-61, -61, -61, 0, 0, 0, 21, 21, 29, 34, 34, 37, 89, 89, 90, 100, 100, 131, 219, 219, 219, 539, 539, 549, 549, 549, 585, 585, 585, 603, 603, "…", 2597, 2597, 2597, 2608, 2608, 2608, 2608, 2625, 2646], "ζ = 5/24*": [-67, -67, -66, 19, 19, 26, 26, 35, 37, 53, 53, 61, 82, 87, 87, 108, 108, 124, 219, 219, 219, "…", 2603, 2603, 2613, 2613, 2623, 2646], "ζ = 1/4": [-67, -67, -65, 19, 19, 26, 27, 36, 39, 56, 56, 67, 78, 85, 86, 110, 110, 122, 219, "…", 2603, 2603, 2613, 2614, 2622, 2646], "ζ = 1/2": [-45, -45, -45, 10, 10, 10, 11, 11, 48, 56, 56, 56, 84, 84, 84, 119, 119, 119, 221, 221, 221, 539, 539, 548, 548, 548, 586, 586, 586, 602, 602, 671, 671, 671, 691, 707, 707, 707, "…", 2592, 2592, 2592, 2597, 2597, 2609, 2609, 2609, 2611, 2611, 2611, 2646]}}, "density_of_states": {"bin_width_cm-1": 200, "percent_of_modes": [16, 3, 8, 23, 22, 6, 2, 0, 0, 0, 0, 4, 6, 7], "percent_imaginary": 3.1}, "mean_frequency_cm-1": null, "zero_point_energy_meV_per_atom": null, "vibrational_entropy_J_per_K_mol_atoms": null, "isochoric_heat_capacity_J_per_K_mol_atoms": null}, "ground_state": {"method": "r²SCAN", "program": "our DFT code", "energy_above_hull_meV_per_atom": 33, "magnetic_order": "none"}, "notes_on_the_results": {"notes": ["There are imaginary modes at 5 of the 5 wavevectors that were calculated. The lowest calculated mode is 79i cm⁻¹ at X. It has 58% of its kinetic energy on B, 25% on Cs and 17% on H. H moves furthest. So the crystal would distort at 0 K, unless zero-point motion prevents it. Heat can make such a structure stable, which harmonic phonons can't show.", "The optical frequencies at Γ are without the shift of the longitudinal modes, which takes none above the highest.", "The sums over the modes don't count as values, since they need every mode to be real. With every imaginary mode, which is 3.1% of all, taken as a real one of the same size, the sums over the zone give a mean frequency of 949 cm⁻¹, a zero-point energy of 176.5 meV per atom, and at 298 K an entropy of 13.5 and a heat capacity of 10.3 J/(K·mol of atoms). The lowest gap in the spectrum runs from 91 to 98 cm⁻¹."]}, "run_times": {"this_property": ["Our DFT code, r²SCAN single point, 19 runs (32 atoms, 16 k-points): 16 to 20 s each on 4 vCPUs (AMD EPYC), summing to 5.7 min.", "Our DFT code, r²SCAN single point, 90 runs: from 8 s (64 atoms, 8 k-points) to 22 s (128 atoms, 4 k-points) on 16 vCPUs, summing to 19 min.", "Our DFT code, r²SCAN DFPT permittivity and Born charges with their ground state (32 atoms, 3×3×3 k-mesh, further k-points of its own for the field's response): 13 s on 16 vCPUs (AMD EPYC).", "phonopy, phonon spectrum and thermal properties from given force constants (32 atoms): 3 s on 4 vCPUs (AMD EPYC).", "phonopy, phonon density of states from given force constants (32 atoms): 2 s on 4 vCPUs (AMD EPYC).", "phonopy, phonon dispersion from given force constants (32 atoms): 2 s on 4 vCPUs (AMD EPYC).", "Together these used 5.5 vCPU-hours."]}}